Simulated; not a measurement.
{"formula": "Tl2SeO4", "space_group": "Pnma", "property": "the elastic constants, and the bulk, shear and Young's moduli", "method": {"name": "small strains, starting from the crystal as relaxed in rVV10", "program": "VASP 6.6.1", "run_in": "rVV10", "as_run": ["VASP strained the relaxed crystal, in rVV10."], "in_general": "The cell is strained slightly along each independent direction, its atoms are relaxed, and the elastic constants are read from the stresses, in the ground state's own method and magnetic order. The moduli are Hill's means for a dense polycrystal at 0 K. They say how a perfect crystal gives at first, and nothing of when it yields or breaks. Our DFT code, VASP or ABINIT gives the forces and stresses, and our own scripts fit the constants to them. Outside our DFT code they also relax the atoms, and they correct VASP's stress for its cutoff."}, "notes": ["VASP strained the relaxed crystal, in rVV10."], "caution": "Some of these results are doubtful; see the notes after them.", "structure": {"cell": {"a": 7.959, "b": 6.076, "c": 10.945}, "sites": [["Tl", "4c", 0.0054, 0.25, 0.2115], ["Tl", "4c", 0.3329, 0.25, 0.9188], ["Se", "4c", 0.2855, 0.25, 0.5768], ["O", "4c", 0.2081, 0.25, 0.4316], ["O", "4c", 0.4976, 0.25, 0.5763], ["O", "8d", 0.2122, 0.0208, 0.6476]], "relaxed_in": "rVV10", "starting_structure": "a measured one from the Crystallography Open Database"}, "values": {"bulk_modulus_in_GPa": null, "shear_modulus_in_GPa": null, "Young's_modulus_in_GPa": null}, "notes_on_the_results": {"notes": ["Stiffness: a strain of about 1% moves atoms by up to 0.17 Å, too far for the stresses to be taken as linear in it, so there are no reliable elastic constants. The crystal is very soft along that motion, or unstable. Atoms of the site O2 move furthest, one of them roughly along c, under the strain ε₂ = −1%, ε₅ = +1.5% (x along a and y in the plane of a and b).", "A linear fit to the stresses all the same gives, in GPa, C₁₁ = 53.4, C₁₂ = 29.5, C₁₃ = 20.0, C₂₂ = 31.9, C₂₃ = 35.3, C₃₃ = 40.2, C₄₄ = 2.6, C₅₅ = 12.1, C₆₆ = 10.0 (atoms relaxed under strains of about 1%, x along a and y in the plane of a and b). By those the crystal would be mechanically unstable. These numbers may be far off, and don't count as results."]}, "run_times": {"this_calculation": ["The learned potential PET-OMat, finite-difference Hessian to precondition DFT's relaxation, 6 runs (28 atoms): 12 to 17 s each on 4 vCPUs (AMD EPYC), summing to 86 s.", "VASP, rVV10 relaxation in a fixed cell for the elastic constants, 6 runs (28 atoms, 36 k-points): from 17 min to 73 min (both of those: 8 steps) on 32 vCPUs (AMD EPYC), summing to 3.1 h.", "Together these used 101 vCPU-hours."]}}